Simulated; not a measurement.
{"formula": "FeCoB", "space_group": "Fmmm", "property": "surface energy and work function", "of": {"face": "(1 1 1)", "termination": "Fe, with B at 0.27 Å beneath it as cut"}, "method": {"name": "r²SCAN on a slab", "program": "dft", "known_error": "In our r²SCAN tests on four faces of Fe and Ni, work functions were 0.25 to 1.0 eV too low, and Fe's mean surface energy matched measurement; other magnets' are untested."}, "notes": ["The slab was started in the crystal's magnetic order, and no other was tried at the face.", "The surface stress is rough: in our test on one face of a metal, it went from 0.8 to 1.9 N/m with the mesh and the thickness.", "The moments are sizes, for each element's outermost atoms, however deep those lie. Each is within a sphere whose radius is about 0.4 of its atom's shortest bond, so a change in that bond at the face changes the value by that alone.", "The cut breaks 36.4 Fe–Co (2.66 to 2.67 Å), 12.1 Co–B (2.14 Å), 12.1 Fe–B (2.16 Å), 12.1 Fe–Fe (2.33 to 2.41 Å), 6.1 B–B (2.08 Å) and 6.1 Co–Co (2.40 Å) bonds per nm², for the two new faces together.", "The slab is bare and stoichiometric. A learned potential (PET-OMat) chose its cut and starting positions, from which r²SCAN relaxed it. A reconstruction may have been missed, and no other thickness was tried.", "The remaining notes are on the crystal's structure and ground state.", "r²SCAN puts the magnetic metals Cr, Fe and Co too low in energy beside many of their compounds, so one that has been made can seem unstable, most of all where that element is among its competing phases.", "r²SCAN can give a metal moments that are too large, or that the real one lacks, and can choose the wrong order."], "values": {"surface_energy_J_per_m2": 2.7, "work_function_eV": 4.38, "tensile_surface_stress_averaged_over_directions_N_per_m": 2.7, "outer_atoms_move_out_from_slab_middle_A": {"Fe": -0.03}, "moment_within_spheres_of_topmost_atoms_μB": {"Fe": 2.87, "Co": 1.66}, "their_moment_within_spheres_in_the_crystal_μB": {"Fe": 2.4, "Co": 1.5}}, "structure": {"cell": {"a": 4.163, "b": 7.084, "c": 7.185}, "sites": [["Fe", "8h", 0, 0.1645, 0], ["Co", "8i", 0, 0, 0.3334], ["B", "8f", 0.25, 0.25, 0.25]], "relaxed_in": "r²SCAN", "starting_structure": "a calculated one from the Materials Project", "slab": {"atoms": 24, "thickness_A": 12.8, "surface_cell": {"a": 4.11, "b": 4.15, "gamma": 104.7}}}, "ground_state": {"method": "r²SCAN", "program": "dft", "energy_above_hull_meV_per_atom": 45, "magnetic_order": "ferromagnetic"}, "notes_on_the_results": {"notes": ["Another cut of this face gives 2.68 J/m²."]}, "run_times": {"this_property": ["The learned potential PET-OMat, first guess at the structure, which DFT may not use (6 atoms): 8 s on 4 vCPUs (Intel Xeon).", "The learned potential PET-OMat, screening and relaxations of candidate slabs, 4 runs (at most 96 atoms): from 33 s (1 face) to 2.1 min (14 faces) on 16 vCPUs, summing to 4.0 min.", "r²SCAN relaxation in a fixed cell (24 atoms, 81 k-points, spin-polarised, cell with vacuum, 4 steps): 5 s on one H100 GPU.", "r²SCAN single point, 3 runs (spin-polarised): from 23 s (6 atoms, 4,116 k-points) to 1.8 min (24 atoms, 196 k-points, cell with vacuum) on 16 vCPUs (AMD EPYC), summing to 3.3 min.", "r²SCAN relaxation in a fixed cell, 4 runs (spin-polarised, cell with vacuum): from 21 s (18 atoms, 81 k-points, 5 steps) to 2.8 min (36 atoms, 45 k-points, 5 steps) on 16 vCPUs, summing to 5.4 min.", "r²SCAN single point, 6 runs (spin-polarised): from 12 s (6 atoms, 3,724 k-points) to 5.2 min (36 atoms, 112 k-points, cell with vacuum) on 16 vCPUs, summing to 8.2 min.", "Together these used 5.6 vCPU-hours and 5 s of an H100.", "These runs were for 5 cuts of its faces together."]}}